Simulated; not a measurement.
{"formula": "MnCr2GeSe6", "space_group": "R3", "property": "effective masses", "method": {"name": "r²SCAN without spin–orbit coupling or phonons, as the bare bands' conductivity masses, averaged over each edge's carriers at 300 K", "program": "The DFT code and BoltzTraP2 26.3.1", "known_error": "We have no test on magnets, whose masses depend strongly on the functional."}, "notes": ["A carrier's mass is the harmonic mean over directions.", "The distance to the next band is the least at one k-point, among the states within 0.1 eV of the edge.", "Spin–orbit coupling splits a degenerate valence top, and can make the holes' density-of-states mass lighter.", "The moments are held in their order, which a real crystal may have lost at 300 K. Another order, even of nearly the same energy, can halve or double a heavy mass.", "The remaining notes are on the crystal's structure and ground state.", "r²SCAN can choose the wrong magnetic order, or give one to a crystal that really has none."], "caution": "Some of these results are doubtful; see the notes after them.", "structure": {"cell": {"a": 6.452, "c": 17.436}, "sites": [["Mn", "3a", 0, 0, 0], ["Cr", "3a", 0, 0, 0.1937], ["Cr", "3a", 0, 0, 0.6927], ["Ge", "3a", 0, 0, 0.5009], ["Se", "9b", 0.032, 0.6782, 0.2659], ["Se", "9b", 0.0277, 0.3552, 0.7666]], "relaxed_in": "r²SCAN", "starting_structure": "a calculated one from the Alexandria database"}, "values": {"electron_mass_mₑ": 2.5, "electron_masses_by_direction_mₑ": {"in the ab plane": 2.6, "along c": 2.2}, "electron_density_of_states_mass_mₑ": 2.7, "effective_density_of_conduction_states_at_300_K_per_cm3": 1.1e+20, "distance_to_the_next_conduction_band_of_its_spin_eV": 0.07, "hole_mass_mₑ": 0.95, "hole_masses_by_direction_mₑ": {"in the ab plane": 0.76, "along c": 1.9}, "hole_density_of_states_mass_mₑ": 1.3, "effective_density_of_valence_states_at_300_K_per_cm3": 3.7e+19, "distance_to_the_next_valence_band_of_its_spin_eV": 0.0}, "ground_state": {"method": "r²SCAN", "program": "dft", "energy_above_hull_meV_per_atom": 125, "magnetic_order": "antiferromagnetic", "kind_of_order_is_decided_in_this_method": false}, "notes_on_the_results": {"notes": ["Two bands of one spin meet at the valence top, to within 5 meV.", "The gap of these bands, 0.30 eV, is well under HSE06's, 0.81, but HSE06 can overstate the gaps of such compounds, so either may be the nearer.", "The real crystal may be a metal, without these band edges.", "The magnetic cell is twice as large as the crystal's primitive cell. That folds the bands, so the next band can be the same one, brought from another wavevector.", "The remaining notes are on the crystal's structure and ground state.", "Against the structure on which the magnetic orders were first compared, the lowest one's relaxation shifts atoms by up to 0.07 Å.", "Calculated moments can open a gap as narrow as this crystal's in one that is really a metal, as r²SCAN's do in TaSe₂, though a real gap may also be wider."]}, "run_times": {"this_property": ["r²SCAN single point with band energies, 6 runs (20 atoms, 256 k-points, spin-polarised): from 44 s (bands at 1 k-point) to 4.7 min (bands at 320 k-points) on 16 vCPUs (AMD EPYC), summing to 15 min.", "BoltzTraP2, band interpolation and Boltzmann transport (20 atoms, 10 bands, 352 irreducible k-points): 6 s on 4 vCPUs (Intel Xeon).", "Together these used 4.1 vCPU-hours."]}}